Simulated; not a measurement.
{"formula": "Mg2HgCdS4", "space_group": "I-42m", "property": "point defect", "of": {"defect": "In on Cd's site"}, "method": {"name": "r²SCAN supercell at one k-point, searched from several starting structures in PBEsol, corrected for its size, and set against HSE06's band edges", "program": "VASP 6.6.1, with our DFT code for the band edges and the permittivity, and pydefect 0.10.1 for the correction"}, "notes": ["Charges from +1 to −1 were calculated, in a supercell of 48 atoms whose images lie 10.8 Å apart. There, at one mean-value k-point, away from Γ, VASP relaxed twelve defect structures with PBEsol, and then, with r²SCAN, the best at each charge that the defect held. A relaxation stops, often at its first step in the second functional, once it is predicted to gain under 4 meV more in the first or 8 meV in the second, and that gain is counted. One that runs out of steps may have up to 50 meV left. The size correction (after Kumagai and Oba) uses a static permittivity of 8.8 to 9.6 by axis.", "The remaining notes are on the crystal's structure and ground state.", "The gap in r²SCAN is typically 20 to 30% too narrow, by our tests."], "caution": "Some of these results are doubtful; see the notes after them.", "structure": {"cell": {"a": 5.799, "c": 11.475}, "sites": [["Mg", "4d", 0, 0.5, 0.25], ["Hg", "2a", 0, 0, 0], ["Cd", "2b", 0, 0, 0.5], ["S", "8i", 0.2479, 0.2479, 0.3673]], "relaxed_in": "r²SCAN", "starting_structure": "a calculated one from the Alexandria database"}, "values": {"host_band_gap_eV": 2.58, "stable_charges": [1, 0], "transition_levels": [{"charges": "+1/0", "above_valence_band_eV": 2.55, "below_conduction_band_eV": 0.04, "kind": "shallow donor"}], "formation_energy_with_fermi_level_at_valence_band_top_eV": {"+1": -1.55, "0": 1.0}, "formation_energy_with_fermi_level_in_mid_gap_eV": -0.26, "growth_for_these_energies": {"favours_the_defect": "most", "chemical_potentials_from_elements_at_0_K_eV": {"In": -1.32, "Cd": -1.14}, "in_equilibrium_with": ["the phases into which the crystal would decompose, in its place", "elemental Hg", "solid CdS from the Materials Project", "solid HgS from the Materials Project", "solid CdIn₂S₄ from the Materials Project"]}}, "ground_state": {"method": "r²SCAN", "program": "our DFT code", "energy_above_hull_meV_per_atom": 27, "magnetic_order": "none"}, "notes_on_the_results": {"notes": ["Aligned by the mean electrostatic potential, HSE06's valence-band top lies 0.40 eV below r²SCAN's, and its conduction-band bottom 0.16 eV above r²SCAN's, whose gap is 2.02 eV with the supercell's settings. These values leave out spin–orbit coupling, which hardly changes the ground state's gap. Unless it is said below, a deep level stays put while those edges move, so its depth changes by that edge's shift.", "The level (+1/0) is shallow: no deeper state of its electron was found by a search that began in PBEsol, and a hydrogen-like model with a calculated band mass of 0.22 free-electron masses binds it by roughly 0.035 eV.", "At a charge of +1, it has 4 S at 2.49 Å, where Cd had 4 S at 2.54 Å.", "These energies put the crystal 27 meV per atom above its competing phases of other formulas, which is within the functional's error, so it is taken as level with them, which narrows the chemical potentials' range or fixes them.", "With the Fermi level at the valence-band top, the formation energy is 4.47 eV at a charge of −1. By these runs that charge is never stable, and in a larger cell the defect may not keep it.", "With the Fermi level less than 1.55 eV above the valence-band top its energy is below zero, so it would form until it had pushed the Fermi level back.", "Only the nearest neighbours are listed, so longer bonds may be left out. HSE06 often makes so wide a gap too narrow, by a few tenths of an eV or, in the widest, by over 2 eV, so levels may lie further from one edge or both than is given, and one just inside the true gap may be missed. The edges' error also passes into the formation energies of charged states, and of those with a shallow or localised carrier."], "on_the_method": {"known_error": "Twenty donors' levels were 0.15 eV from measured ones on average, but the seven deeper than 0.1 eV were 0.4 off and the worst 1.4; formation energies were 0.5 eV off for Schottky and Frenkel pairs, nearly all in halides, and a like calculation of neutral oxygen vacancies was 0.8 eV off."}}, "run_times": {"this_property": ["Our DFT code, r²SCAN single point (8 atoms, 75 k-points): 7 s on 4 vCPUs (AMD EPYC).", "Our DFT code, HSE06 single point with band energies (8 atoms, 75 k-points, bands at 1 k-point): 42 s on 16 vCPUs (AMD EPYC).", "Our DFT code, r²SCAN single point with band energies (8 atoms, 5×5×5 k-mesh, bands at 4 k-points): 7 s on 4 vCPUs (AMD EPYC).", "Our DFT code, r²SCAN DFPT Γ-point phonons, permittivity and Born charges with their ground state (8 atoms, 75 k-points, further k-points of its own for the field's response): 22 s on 16 vCPUs (AMD EPYC).", "pydefect, finite-size charge corrections, 18 runs: 3 to 4 s each on 4 vCPUs (AMD EPYC), summing to 67 s.", "Its runs, timed or not, include those on the perfect crystal, and any on an element, but not those behind its hull of competing phases."]}}